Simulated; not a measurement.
{"formula": "BaMg2Au4Al", "space_group": "R-3m", "property": "electric field gradients and quadrupole couplings", "method": {"name": "r²SCAN", "program": "dft", "known_error": "These runs use's own PAW data, which differ from the ground state's."}, "notes": ["The gradients are for atoms at rest. Vzz is the tensor's principal value of largest size. A coupling is the size of eQVzz/h, for the isotope's tabulated quadrupole moment Q (Stone, IAEA, INDC(NDS)-0833, 2021). A site's number counts its element's sites in the structure's order.", "Spin–orbit coupling is left out, which can move the gradients at and beside Au. In our tests it moved some heavy elements' by next to nothing, and Bi's in Bi₂Se₃ by over half."], "caution": "Some of these results are doubtful; see the notes after them.", "values": {"sites": {"Ba": {"Vzz_1e21_V_per_m2": -3.74, "asymmetry": 0.0, "isotope": "137Ba", "quadrupole_coupling_size_MHz": 21.4, "highest_NQR_line_MHz": 10.7}, "Mg": {"Vzz_1e21_V_per_m2": 0.97, "asymmetry": 0.0, "isotope": "25Mg", "quadrupole_coupling_size_MHz": 4.69, "highest_NQR_line_MHz": 1.41}, "Au1": {"Vzz_1e21_V_per_m2": 6.8, "asymmetry": 0.0, "Vzz_axis": "along c (towards a neighbouring Mg)", "isotope": "197Au", "quadrupole_coupling_size_MHz": 90.0, "highest_NQR_line_MHz": 45.0}, "Au2": {"Vzz_1e21_V_per_m2": -6.26, "asymmetry": 0.0, "Vzz_axis": "along c (towards a neighbouring Al)", "isotope": "197Au", "quadrupole_coupling_size_MHz": 82.8, "highest_NQR_line_MHz": 41.4}, "Al": {"Vzz_1e21_V_per_m2": 0.59, "asymmetry": 0.0, "isotope": "27Al", "quadrupole_coupling_size_MHz": 2.1, "highest_NQR_line_MHz": 0.629}}}, "structure": {"cell": {"a": 4.527, "c": 29.535}, "sites": [["Ba", "3a", 0, 0, 0], ["Mg", "6c", 0, 0, 0.2333], ["Au", "6c", 0, 0, 0.1382], ["Au", "6c", 0, 0, 0.4091], ["Al", "3b", 0, 0, 0.5]], "relaxed_in": "r²SCAN", "starting_structure": "a calculated one from the Alexandria database"}, "ground_state": {"method": "r²SCAN", "program": "dft", "energy_above_hull_meV_per_atom": 90, "magnetic_order": "none"}, "notes_on_the_results": {"notes": ["By Löwdin's projections in the DFT code, Au1's d orbitals hold 9.72 electrons, and dxy + dx²−y² − (dxz + dyz)/2 − dz² is −0.04, with z along the axis of Vzz; Au2's d orbitals hold 9.74 electrons, and dxy + dx²−y² − (dxz + dyz)/2 − dz² is +0.03, with z along the axis of Vzz. These counts move charge from anions to cations, so they compare only between sites with like neighbours, and to about 0.03 electron. A positive imbalance makes Vzz more positive, but uneven p orbitals, which aren't counted, often outweigh it.", "The gradient at Au1 and Au2 is less sure than the known error says. Those of linear gold(I) were 11 to 38% too small, and those of square-planar gold(III) up to 1.9 mm/s off, most of all where the measured one is near zero.", "At Ba, Mg and Al, a coarser mesh of k-points may change the gradient by up to a quarter, or by 0.04 × 10²¹ V/m² where it is small."]}, "run_times": {"this_property": ["r²SCAN single point with electric field gradients (8 atoms, 2,700 k-points): 41 s on 4 vCPUs (Intel Xeon).", "r²SCAN single point with electric field gradients on a coarser k-mesh as a check (8 atoms, 1,323 k-points): 68 s on 4 vCPUs (Intel Xeon).", "r²SCAN single point (8 atoms, 578 k-points): 23 s on 4 vCPUs (AMD EPYC).", "Together these used 8.8 vCPU-minutes."]}}